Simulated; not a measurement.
{"material": "amorphous SiO₂/largely crystalline HfO₂ with an oxide layer of 75% Pr and 25% Gd", "family": "dipole layers between amorphous silica and largely crystalline hafnia", "design": {"dopant": "Pr", "codopant": "Gd", "share": 25}, "added_cations_1e14_per_cm2": {"Gd": 1.81, "Pr": 5.44}, "method": "Learned potentials made this structure. NEP89 quenched the two films, and PET-MAD relaxed them, and then, with every mass set to 25 u, melted the middle of the stack at 5000 K, held it at 3200 K for 4.5 ps, cooled it to 1400 K in 9 ps and then to 100 K, and relaxed it. r²SCAN in VASP at 420 eV (PAW, Γ point, dipole correction) then relaxed it for up to 12 steps, towards 0.12 eV/Å. Atoms tagged 0 stayed where the potentials put them, and those tagged 2 moved as one body. A threshold shift is the vacuum step of a blank, which is the same stack with a layer of HfO₂, less this stack's. The learned potential is poor for open 4f shells, so it melted Y in place of Gd, and only the DFT relaxation tells the two apart. There Gd is trivalent, with its 4f electrons held in the core, so their levels are left out of the gap. The learned potential is poor for open 4f shells, so it melted La in place of Pr, and only the DFT relaxation tells the two apart. There Pr is trivalent, with its 4f electrons held in the core, so their levels are left out of the gap. Our DFT code has no PAW file of Eu, Gd or Yb with 4f in the core, so VASP calculated these cells. The undoped ones are our DFT code's.", "check_against_measurements": "This method missed its check: for six elements, differences between mean shifts were 0.32 V off, where 0.25 was allowed and predicting no change gives 0.44. That supports a large change's direction, and not its size. The other quantities are unchecked. Measured with Gd alone, in other stacks: about −0.35 V from a cap of unknown dose, though +0.11 V without the gate's silicon overlayer (Caraveo-Frescas et al., Applied Physics Letters, 2012). No measured shift was compared for Pr.", "limits": "There is no silicon channel, gate metal or fixed charge, and the layer was put at the interface by hand. The potentials have no explicit long-range electrostatics. PET-MAD's energies favour large dipoles more than r²SCAN's do, so it probably exaggerates differences between layers. The slab's free faces can set its gap. The melt's height is fixed by an assumed volume for each oxide, which the added thickness mostly repeats.", "note": "This is one small glass. Its step scatters from glass to glass by 0.6 to 1.2 V, depending on the layer, so only the mean of many is a prediction. A state's shares are of its weight inside VASP's PAW spheres, and another division would give other shares.", "caution": "Some of these results are doubtful; see the notes after them.", "zero_of_the_shifts": "The blank only adds HfO₂ to HfO₂, which should shift nothing, yet its vacuum step lies 0.26 ± 0.05 V from that of the stack with no layer, for an unknown cause. So the zero of these shifts is unsure by about that much, and those from the blank were mostly more negative than the measured ones.", "threshold_shift_of_all_cells_V": {"mean": -0.551, "standard_error": 0.065, "cells": 128, "mean_from_the_stack_with_no_layer": -0.287}, "r2SCAN": {"vacuum_step_hafnia_less_silica_eV": -1.336, "slab_gap_eV": 4.326, "highest_filled_state_shares": {"Si": 0.0, "O": 0.91, "Hf": 0.04, "Pr": 0.03, "Gd": 0.01}, "lowest_empty_state_shares": {"Si": 0.0, "O": 0.16, "Hf": 0.72, "Pr": 0.1, "Gd": 0.01}, "threshold_shift_V": -0.686, "largest_force_left_eV_per_angstrom": 0.08, "dopants": {"Gd": {"effective_coordination_number": 5.34, "oxygen_bond_angstrom": 2.281, "share_of_its_oxygens_on_Si": 0.42, "share_of_its_oxygens_on_Hf": 0.67}, "Pr": {"effective_coordination_number": 5.51, "oxygen_bond_angstrom": 2.428, "share_of_its_oxygens_on_Si": 0.44, "share_of_its_oxygens_on_Hf": 0.63}}, "Si_O_Si_bridges": 41, "oxygens_on_one_Si": 14, "O_O_bonds": 0}, "structure_from_the_learned_potentials": {"cell_angstrom": [10.5, 10.5, 29.0], "elements": "Si O O Si O O Si O O O O O O O O O O O Si Si O Si O O O O Si Si O O Si O O Si Si O Si O Si Si O O O O Si Si O O O O O O O Si Si O O O Si Si Si O O Si O O O Si O O O Si O Hf Hf O Hf O O O Hf O O Hf O O O O O O Hf Hf Hf O O O O Hf O Hf Hf O O Hf Hf O O Hf O Hf Hf O Hf O Hf O Hf O O O O O Hf O O Hf O O O Hf O O O O O O O O O O O Hf O Hf Pr O O O Pr O O Pr O Pr O O Pr O O Gd O Gd Pr O", "tags": "11011001011100100110111101100100010001010000011110010010001101101000101011122212211221222112121122221112122112222112111122112212112121122122111211111111111111111111", "positions_angstrom": [[5.377, 8.982, 10.649], [3.279, 6.51, 9.826], [6.627, 9.704, 5.318], [10.05, 2.468, 12.112], [7.112, 0.678, 16.269], [6.718, 4.893, 7.512], [4.509, 2.993, 8.225], [5.899, 2.89, 9.074], [7.6, 8.615, 7.61], [1.082, 2.693, 12.752], [4.259, 5.899, 12.437], [4.633, 10.023, 15.405], [5.556, 5.339, 5.174], [1.045, 4.351, 5.835], [4.168, 9.692, 9.759], [8.348, 3.036, 8.175], [1.243, 9.675, 5.449], [7.132, 4.905, 10.06], [2.358, 3.185, 11.819], [0.204, 8.68, 6.225], [2.182, 7.306, 12.087], [0.476, 9.307, 16.308], [5.094, 9.368, 12.184], [3.774, 2.839, 12.515], [4.457, 6.346, 7.294], [6.725, 9.615, 9.99], [3.03, 6.1, 11.386], [7.862, 9.688, 6.394], [9.864, 2.401, 6.138], [10.161, 2.684, 10.504], [4.021, 10.445, 8.334], [7.293, 3.114, 5.727], [2.915, 6.08, 5.201], [0.868, 2.223, 9.521], [3.371, 5.82, 8.357], [4.822, 3.277, 6.645], [7.117, 3.914, 8.755], [0.668, 0.738, 8.983], [1.555, 5.878, 6.091], [7.039, 6.47, 10.646], [3.652, 4.265, 8.774], [3.831, 10.454, 5.214], [1.917, 5.953, 7.672], [3.85, 1.557, 8.424], [6.113, 4.17, 6.173], [1.294, 8.722, 11.987], [8.154, 7.332, 9.841], [2.206, 2.314, 10.445], [5.66, 7.358, 10.423], [1.891, 1.73, 6.067], [5.171, 9.845, 7.353], [2.229, 9.669, 12.94], [8.015, 0.734, 6.883], [0.844, 2.901, 6.571], [9.176, 4.185, 14.222], [9.223, 9.119, 5.717], [2.683, 10.059, 7.499], [0.941, 3.118, 8.185], [0.26, 9.708, 9.24], [7.913, 8.822, 9.217], [2.395, 0.167, 6.012], [2.148, 4.74, 11.439], [9.098, 3.697, 12.662], [8.362, 2.306, 6.704], [1.219, 9.132, 10.402], [4.749, 7.971, 5.295], [0.517, 7.113, 5.833], [4.431, 6.442, 5.68], [7.264, 6.262, 12.217], [0.293, 8.938, 7.832], [9.196, 9.705, 9.607], [5.069, 9.499, 5.754], [10.284, 7.274, 20.08], [5.971, 2.151, 19.646], [6.245, 2.467, 16.12], [3.653, 9.055, 22.006], [4.77, 7.307, 22.295], [6.135, 0.304, 23.767], [5.262, 4.226, 15.458], [3.651, 5.56, 22.007], [4.768, 0.306, 22.292], [2.5, 0.781, 18.86], [4.869, 9.358, 17.908], [7.434, 9.049, 23.396], [3.653, 2.058, 22.005], [2.081, 3.804, 19.312], [8.903, 5.553, 22.007], [6.179, 2.05, 21.809], [8.578, 0.3, 23.818], [2.018, 9.491, 16.861], [0.791, 5.376, 19.646], [2.185, 9.054, 23.4], [1.104, 2.005, 19.674], [3.329, 3.808, 23.819], [9.538, 2.808, 15.054], [10.265, 8.745, 17.717], [8.578, 3.798, 23.816], [4.768, 3.808, 22.293], [8.583, 7.302, 23.824], [7.43, 2.049, 23.393], [3.566, 0.304, 17.16], [10.13, 3.617, 20.167], [5.818, 7.336, 15.432], [2.182, 2.056, 23.395], [6.047, 5.584, 19.766], [0.886, 3.806, 23.769], [8.904, 9.049, 22.006], [6.673, 5.666, 16.165], [4.866, 3.855, 20.132], [10.022, 7.301, 22.298], [10.018, 3.801, 22.293], [0.933, 9.045, 21.816], [7.433, 5.55, 23.396], [6.388, 2.071, 14.112], [5.99, 8.91, 19.559], [3.334, 7.308, 23.826], [0.764, 2.2, 16.067], [10.497, 2.2, 17.924], [9.442, 1.086, 12.574], [4.936, 2.045, 17.669], [6.181, 9.048, 21.812], [6.141, 7.302, 23.769], [6.419, 9.245, 16.227], [1.396, 4.01, 16.365], [6.136, 3.804, 23.767], [2.182, 5.556, 23.399], [5.291, 0.295, 20.152], [0.929, 2.05, 21.811], [7.394, 8.914, 18.036], [8.775, 3.345, 18.55], [6.18, 5.551, 21.811], [2.648, 1.522, 15.802], [0.931, 5.55, 21.813], [7.551, 3.748, 16.927], [7.373, 4.102, 19.718], [3.328, 0.307, 23.817], [8.902, 2.049, 22.003], [10.38, 0.22, 15.738], [0.891, 7.301, 23.774], [0.887, 0.306, 23.768], [7.701, 1.708, 18.909], [8.856, 7.409, 18.435], [4.837, 7.349, 20.148], [10.018, 0.3, 22.294], [1.438, 9.038, 19.48], [8.332, 6.741, 16.598], [9.78, 5.395, 18.247], [10.309, 8.434, 12.48], [3.682, 7.599, 14.264], [2.824, 6.266, 15.696], [0.072, 0.307, 20.17], [4.005, 0.574, 13.357], [0.353, 8.085, 15.275], [3.419, 4.579, 17.398], [5.555, 5.668, 17.834], [7.695, 4.841, 14.487], [8.862, 7.389, 13.731], [7.742, 9.188, 14.682], [7.388, 7.144, 19.772], [8.464, 0.699, 14.422], [1.895, 6.358, 18.348], [0.711, 6.121, 16.288], [5.881, 4.198, 12.974], [10.182, 5.403, 14.462]]}, "structure_after_r2SCAN": {"cell_angstrom": [10.5, 10.5, 29.0], "elements": "Si O O Si O O Si O O O O O O O O O O O Si Si O Si O O O O Si Si O O Si O O Si Si O Si O Si Si O O O O Si Si O O O O O O O Si Si O O O Si Si Si O O Si O O O Si O O O Si O Hf Hf O Hf O O O Hf O O Hf O O O O O O Hf Hf Hf O O O O Hf O Hf Hf O O Hf Hf O O Hf O Hf Hf O Hf O Hf O Hf O O O O O Hf O O Hf O O O Hf O O O O O O O O O O O Hf O Hf Pr O O O Pr O O Pr O Pr O O Pr O O Gd O Gd Pr O", "tags": "11011001011100100110111101100100010001010000011110010010001101101000101011122212211221222112121122221112122112222112111122112212112121122122111211111111111111111111", "positions_angstrom": [[5.319, 8.932, 10.628], [3.205, 6.516, 9.817], [6.627, 9.704, 5.318], [9.898, 2.426, 11.974], [6.893, 0.575, 16.013], [6.718, 4.893, 7.512], [4.509, 2.993, 8.225], [5.897, 2.888, 9.073], [7.6, 8.615, 7.61], [0.89, 2.71, 12.709], [4.101, 5.904, 12.393], [4.452, 9.893, 15.19], [5.556, 5.339, 5.174], [1.045, 4.351, 5.835], [4.141, 9.681, 9.744], [8.348, 3.036, 8.175], [1.243, 9.675, 5.449], [7.103, 4.893, 10.052], [2.194, 3.182, 11.804], [0.204, 8.68, 6.225], [1.992, 7.274, 12.048], [0.33, 9.186, 16.029], [4.98, 9.27, 12.162], [3.602, 2.848, 12.514], [4.457, 6.346, 7.294], [6.696, 9.581, 10.029], [2.868, 6.092, 11.35], [7.862, 9.688, 6.394], [9.864, 2.401, 6.138], [10.086, 2.716, 10.394], [4.021, 10.445, 8.334], [7.293, 3.114, 5.727], [2.915, 6.08, 5.201], [0.818, 2.202, 9.485], [3.371, 5.82, 8.357], [4.822, 3.277, 6.645], [7.117, 3.914, 8.755], [0.608, 0.738, 8.913], [1.555, 5.878, 6.091], [6.976, 6.457, 10.598], [3.652, 4.265, 8.774], [3.831, 10.454, 5.214], [1.917, 5.953, 7.672], [3.85, 1.557, 8.424], [6.113, 4.17, 6.173], [1.143, 8.718, 11.959], [8.123, 7.317, 9.838], [2.12, 2.255, 10.459], [5.6, 7.323, 10.317], [1.891, 1.73, 6.067], [5.171, 9.845, 7.353], [2.091, 9.608, 12.949], [8.015, 0.734, 6.883], [0.844, 2.901, 6.571], [8.956, 4.084, 14.036], [9.223, 9.119, 5.717], [2.683, 10.059, 7.499], [0.941, 3.118, 8.185], [0.222, 9.716, 9.226], [7.884, 8.813, 9.224], [2.395, 0.167, 6.012], [1.997, 4.722, 11.369], [8.854, 3.592, 12.482], [8.362, 2.306, 6.704], [1.193, 9.175, 10.387], [4.749, 7.971, 5.295], [0.517, 7.113, 5.833], [4.431, 6.442, 5.68], [7.127, 6.252, 12.173], [0.293, 8.938, 7.832], [9.159, 9.705, 9.592], [5.069, 9.499, 5.754], [10.066, 7.132, 19.797], [5.786, 2.004, 19.365], [6.03, 2.359, 15.882], [3.452, 8.902, 21.697], [4.57, 7.154, 21.986], [5.935, 0.151, 23.458], [5.063, 4.123, 15.233], [3.451, 5.407, 21.698], [4.568, 0.152, 21.983], [2.286, 0.608, 18.612], [4.692, 9.224, 17.654], [7.233, 8.896, 23.087], [3.452, 1.904, 21.696], [1.849, 3.649, 19.015], [8.703, 5.4, 21.698], [5.979, 1.896, 21.5], [8.377, 0.146, 23.508], [1.857, 9.347, 16.628], [0.587, 5.218, 19.372], [1.985, 8.901, 23.09], [0.887, 1.848, 19.374], [3.128, 3.654, 23.51], [9.34, 2.711, 14.864], [10.095, 8.556, 17.404], [8.377, 3.645, 23.507], [4.567, 3.655, 21.984], [8.382, 7.148, 23.514], [7.23, 1.896, 23.084], [3.384, 0.175, 16.931], [9.916, 3.457, 19.877], [5.632, 7.258, 15.223], [1.982, 1.903, 23.086], [5.871, 5.428, 19.485], [0.686, 3.653, 23.46], [8.704, 8.896, 21.697], [6.457, 5.579, 15.932], [4.678, 3.708, 19.837], [9.821, 7.148, 21.989], [9.817, 3.648, 21.984], [0.733, 8.891, 21.506], [7.232, 5.397, 23.087], [6.126, 1.954, 13.878], [5.792, 8.755, 19.287], [3.134, 7.155, 23.516], [0.602, 2.092, 15.775], [10.319, 2.084, 17.62], [9.354, 0.997, 12.346], [4.729, 1.913, 17.414], [5.981, 8.894, 21.502], [5.94, 7.148, 23.46], [6.252, 9.14, 16.017], [1.259, 3.87, 16.072], [5.936, 3.651, 23.458], [1.982, 5.403, 23.09], [5.101, 0.152, 19.864], [0.729, 1.896, 21.502], [7.228, 8.802, 17.807], [8.577, 3.196, 18.256], [5.98, 5.398, 21.502], [2.485, 1.358, 15.544], [0.73, 5.397, 21.504], [7.328, 3.63, 16.685], [7.189, 3.956, 19.426], [3.128, 0.154, 23.508], [8.702, 1.895, 21.694], [10.227, 0.101, 15.491], [0.691, 7.147, 23.465], [0.686, 0.153, 23.459], [7.508, 1.568, 18.609], [8.662, 7.272, 18.168], [4.654, 7.194, 19.87], [9.818, 0.147, 21.984], [1.204, 8.882, 19.168], [8.128, 6.616, 16.346], [9.601, 5.254, 17.969], [10.12, 8.473, 12.338], [3.517, 7.625, 14.134], [2.688, 6.174, 15.558], [-0.158, 0.168, 19.872], [3.87, 0.56, 13.244], [0.257, 7.976, 14.977], [3.241, 4.5, 17.153], [5.355, 5.546, 17.579], [7.478, 4.718, 14.311], [8.742, 7.293, 13.583], [7.616, 9.048, 14.533], [7.191, 6.978, 19.472], [8.284, 0.567, 14.166], [1.725, 6.26, 18.174], [0.565, 6.018, 16.064], [5.661, 4.154, 12.841], [9.971, 5.3, 14.239]]}, "notes_on_the_results": {"known_limit": "Where our DFT code holds a lanthanide's 4f shell in the core, it uses pslibrary's PAW files with an added f projector. That projector was set by agreement with VASP, so a repeat in VASP isn't wholly independent. "}, "run_times": ["melt and quench of 2 cells with the learned potential PET-MAD, 64 runs (164 atoms): 1,934 to 5,823 s each on 4 vCPUs (AMD EPYC, Intel Xeon).", "r²SCAN relaxation in VASP, 128 runs (164 atoms): 898 to 4,539 s each on 16 vCPUs (AMD EPYC, Intel Xeon).", "HSE06 single point in VASP, 4 runs (164 atoms): 1,324 to 2,390 s each on 16 vCPUs (AMD EPYC, Intel Xeon)."]}